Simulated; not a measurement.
{"kind": "a ferroelectric domain wall in a random alloy", "material": "Ga₀.₈₇₀Sc₀.₁₃₀N", "phase": "wurtzite (P6₃mc), whose non-polar parent has flat hexagonal layers. That phase is assumed, and needn't be the stable one, nor switch in practice", "condition": "on its own relaxed lattice", "wall": "180° wall on (10-10), the zigzag inversion boundary IDB*", "method": "Plane-wave PAW DFT at 0 K, with no applied field and no zero-point energy, in the DFT code, whose builds are named with the runs below. The main method is r²SCAN+rVV10, on whose forces the structures were relaxed. The periodic cell has 216 sites and two walls, and is 25 Å long. It holds one random arrangement (number 1), with the guests spread evenly over the planes, and its lattice is the single domain's, relaxed in the host's shape. The wall's energy is the mean of four walls, from two cells in which the domains have changed places, so that the alloy's local preference for either domain cancels. One wall was then put at four places, 2.8 Å apart, which climbing elastic bands join, with the wall held flat, so that all the rows of atoms in one plane reverse together. A wall that moves row by row meets lower barriers. The learned potential PET-MAD proposed starts and steps. It relaxed 6 shaken copies of each single domain, 11 of each place of the wall and several starting paths for each band, and DFT tried the lowest. A copy of a single domain in which a row had reversed wasn't counted, though in a rich alloy one can be lower. The values in r²SCAN, PBEsol, LDA and HSE06 are single points on the main method's structures, stretched as each one's lattice of the pure host is, which tend to agree better than separate relaxations would. In a rich alloy the pure host's stretch leaves the other methods under stress. The DFT code's energies are on a shifted 2×2×1 k-mesh, at a cutoff of 540 eV (510 in HSE06). Its search for lower electronic states was on for each of those points, which were closed shells, without spin.", "numerical_checks": "One arrangement in a small cell is only a sample. Along one series of AlScN the wall's energy strayed from a smooth trend by up to about 20%. Barriers hold only for the cell that is named, since in AlN eight lone defects' effects on one changed by 100% of their mean size, on average, in a cell of twice the area.", "series": ["The 180° wall on (10-10), the zigzag inversion boundary IDB*, in GaN alloyed with Sc, in arrangement 1, changing the share of its Ga that is replaced", "The 180° wall on (10-10), the zigzag inversion boundary IDB*, in GaN with about 12% of its Ga replaced, in arrangement 1, changing the guests"], "lab_check": "No measured barrier or binding energy was found, nor any directly measured wall energy, so those are unchecked. The main method met five of six marks on walls' structure and gap, which were set beforehand. At GaN's (10-10) wall one domain's Ga layers lie 7.5 pm along c from the other's N layers, against a measured 8 ± 1 (7% less), and the wall expands by 4.7 pm, against 0 ± 4, which is the miss (1.7% of the planes' spacing; Labat et al., doi:10.1021/acsnano.5b03857). That plane is lower than (11-20), as is seen. The gap there is unchanged within 0.4%, where luminescence suggests a fall of 0.55% (arXiv:1607.04036). That met its mark only barely, so small changes of a gap shouldn't be trusted. In GaN with 31% Sc, the steps between facing columns are 2% larger for the metals, and 15% smaller for N, than those imaged in a film that its authors modelled at that share (arXiv:2312.08645).", "wall_energy_mJ_per_m2": {"r²SCAN+rVV10": 277, "r²SCAN": 260, "PBEsol": 255, "LDA": 277, "HSE06": 250}, "mean_barrier_of_the_three_steps_in_both_directions_mJ_per_m2": {"r²SCAN+rVV10": 502, "r²SCAN": 498, "PBEsol": 472, "LDA": 504, "HSE06": 499}, "agreement": "The methods agree on the sign of the wall's energy, and span 10% of the largest value. The methods agree on the sign of the mean barrier to one step of the wall, and span 6% of the largest value.", "frame": "The wall lies in the xy plane, with the domain A above it and B below, and a step moves it upwards, so that B grows. From the non-polar parent, A's cations are shifted against its anions towards +x, and B's towards −x, and at a 90° wall both towards +z as well. A row is a line of atoms along x.", "steps": [{"band": 1, "cations_in_the_rows_that_reverse": {"Ga": 11, "Sc": 1}, "barrier_upwards_and_downwards_eV": {"r²SCAN+rVV10": [3.103, 3.173], "r²SCAN": [3.086, 3.156], "PBEsol": [2.941, 3.004], "LDA": [3.076, 3.143], "HSE06": [3.098, 3.165]}}, {"band": 2, "cations_in_the_rows_that_reverse": {"Ga": 10, "Sc": 2}, "barrier_upwards_and_downwards_eV": {"r²SCAN+rVV10": [3.015, 3.162], "r²SCAN": [3.009, 3.147], "PBEsol": [2.839, 2.97], "LDA": [2.96, 3.114], "HSE06": [3.019, 3.153]}}, {"band": 3, "cations_in_the_rows_that_reverse": {"Ga": 11, "Sc": 1}, "barrier_upwards_and_downwards_eV": {"r²SCAN+rVV10": [3.302, 3.144], "r²SCAN": [3.275, 3.128], "PBEsol": [3.111, 2.972], "LDA": [3.273, 3.113], "HSE06": [3.273, 3.13]}}], "in_r²SCAN+rVV10": {"lattice_Å": {"a": 3.221, "c": 5.196}, "shift_between_the_domains_as_a_share_of_the_pure_host's": 0.983, "wall's_area_in_the_cell_Å2": 100.4, "pure_host's_wall_energy_mJ_per_m2": 343, "bonds_and_charges": {"about": "An ion's neighbours are the counter-ions within 1.27 times the mean of its three shortest bonds.", "in_a_single_domain": {"Ga": {"ions_by_number_of_neighbours": {"4": 94}, "shortest_mean_longest_bond_Å": [1.913, 1.951, 1.995], "least_and_most_Bader_charge": [1.64, 1.67]}, "N": {"least_and_most_Bader_charge": [-1.78, -1.66]}, "Sc": {"ions_by_number_of_neighbours": {"4": 14}, "shortest_mean_longest_bond_Å": [2.023, 2.065, 2.119], "least_and_most_Bader_charge": [1.88, 1.92]}}, "within_2.9_Å_of_the_walls": {"Ga": {"ions_by_number_of_neighbours": {"4": 41}, "shortest_mean_longest_bond_Å": [1.899, 1.946, 2.047], "least_and_most_Bader_charge": [1.64, 1.68]}, "N": {"least_and_most_Bader_charge": [-1.76, -1.65]}, "Sc": {"ions_by_number_of_neighbours": {"4": 7}, "shortest_mean_longest_bond_Å": [2.029, 2.067, 2.165], "least_and_most_Bader_charge": [1.88, 1.91]}}}}, "gap_on_the_k-mesh,_which_misses_Γ,_in_a_single_domain_and_with_the_walls_eV": {"r²SCAN+rVV10": [3.42, 3.37], "HSE06": [4.23, 4.19]}, "structure_in_r²SCAN+rVV10": {"about": "The atoms within 2.9 Å of the plane where the domains were joined, in Å.", "cell": [[10.392, 0.0, 0.0], [0.0, 9.664, 0.0], [0.022, 1.621, 25.198]], "atoms": ["Ga -0.380 6.394 -1.868", "N 2.887 6.430 -1.778", "Ga -0.358 0.032 -1.880", "N 2.848 -0.013 -1.839", "Ga -0.370 3.229 -1.855", "N 2.874 3.243 -1.875", "Ga 4.828 6.426 -1.814", "N 8.077 6.318 -1.924", "Ga 4.814 0.024 -1.822", "N 8.110 0.118 -1.942", "Ga 4.820 3.220 -1.870", "N 8.077 3.214 -1.916", "Ga 2.220 8.030 -0.964", "N 0.181 8.048 -0.972", "Ga 2.236 1.642 -1.003", "N 0.257 1.620 -0.981", "Ga 2.270 4.819 -0.934", "N 0.280 4.820 -0.951", "Sc 7.530 8.072 -0.986", "N 5.424 8.060 -0.960", "Ga 7.444 1.645 -1.013", "N 5.452 1.632 -0.957", "Ga 7.408 4.767 -1.028", "N 5.427 4.811 -0.967", "Ga 0.319 8.033 0.999", "N 2.288 7.965 0.954", "Ga 0.330 1.638 0.976", "N 2.299 1.713 0.927", "Ga 0.367 4.821 1.010", "N 2.346 4.820 1.012", "Ga 5.549 8.072 0.995", "N 7.527 8.132 1.057", "Ga 5.566 1.625 0.988", "N 7.553 1.620 0.934", "Ga 5.515 4.795 0.978", "N 7.485 4.710 0.892", "Sc 2.906 9.676 1.877", "N -0.244 9.676 1.901", "Ga 2.960 3.232 1.885", "N -0.288 3.225 1.895", "Ga 2.965 6.420 1.871", "N -0.210 6.424 1.918", "Ga 8.170 9.731 1.876", "N 4.970 9.683 1.875", "Ga 8.154 3.196 1.841", "N 4.907 3.207 1.897", "Sc 8.114 6.373 1.881", "N 4.936 6.436 1.874"]}, "run_times": ["r²SCAN+rVV10 relaxation of the unit cell, with starts or steps proposed by the learned potential PET-MAD, and its Berry phases (4 atoms): 25 s on 8 vCPUs (AMD EPYC).", "r²SCAN+rVV10 relaxations and elastic bands of a clean wall in the DFT code, with starts or steps proposed by the learned potential PET-MAD (36 atoms): 317 s on 8 vCPUs (AMD EPYC).", "r²SCAN+rVV10 single points, with a search for lower electronic states (36 atoms): 57 s on 8 vCPUs (AMD EPYC).", "r²SCAN+rVV10 relaxations of the alloy's two single domains, in the DFT code, with starts or steps proposed by the learned potential PET-MAD (216 atoms): 231 s on 16 vCPUs (AMD EPYC).", "r²SCAN+rVV10 relaxations of the alloy with the wall at one place, in the DFT code, with starts or steps proposed by the learned potential PET-MAD, 5 runs (216 atoms): 150 to 237 s each on 16 vCPUs (AMD EPYC).", "r²SCAN+rVV10 elastic bands of one step of the wall, in the DFT code, with starts or steps proposed by the learned potential PET-MAD, 3 runs (216 atoms): 1,108 to 1,923 s each on 16 vCPUs (AMD EPYC).", "r²SCAN+rVV10 single points, with a search for lower electronic states (216 atoms): 1,780 s on 16 vCPUs (AMD EPYC).", "r²SCAN relaxation of the unit cell, with starts or steps proposed by the learned potential PET-MAD, and its Berry phases (4 atoms): 25 s on 8 vCPUs (AMD EPYC).", "r²SCAN single points, with a search for lower electronic states (216 atoms): 1,432 s on 16 vCPUs (AMD EPYC).", "PBEsol relaxation of the unit cell, with starts or steps proposed by the learned potential PET-MAD, and its Berry phases (4 atoms): 22 s on 8 vCPUs (AMD EPYC).", "PBEsol single points, with a search for lower electronic states (216 atoms): 429 s on 16 vCPUs (AMD EPYC).", "LDA relaxation of the unit cell, with starts or steps proposed by the learned potential PET-MAD, and its Berry phases (4 atoms): 28 s on 8 vCPUs (AMD EPYC).", "LDA single points, with a search for lower electronic states (216 atoms): 382 s on 16 vCPUs (AMD EPYC).", "HSE06 relaxation of the unit cell, with starts or steps proposed by the learned potential PET-MAD (4 atoms): 28 s on 8 vCPUs (AMD EPYC).", "HSE06 single points, with a search for lower electronic states (216 atoms): 234 s on one H200."]}